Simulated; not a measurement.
{"formula": "CaSbS2F", "space_group": "P4/nmm", "property": "vacancy", "of": {"defect": "S vacancy", "site": ["S", "2c", 0.25, 0.25, 0.3815], "charge": 0}, "method": {"name": "r²SCAN+rVV10 supercell, relaxed in a fixed cell", "program": "dft", "known_error": "In 25 pure metals the vacancy's energy was 0.3 eV from the measured one on average and up to 1.1 eV off, and five vacancies other than O's in compounds with a gap were 0.2 to 1.1 eV too low; no alloy or metallic compound was checked, and of magnetic compounds only two oxides, whose O vacancies were 0.3 and 0.9 eV too high."}, "notes": ["It is in a supercell of 80 atoms that repeats every 10.9 Å.", "In the compound the chemical potential of S is at most its element's, and wherever it is lower, the vacancy costs less by as much.", "Only the neutral defect was calculated, though in a crystal with a gap a charged one may cost less.", "An element's sites are numbered in the order in which the structure lists them.", "The values leave out spin–orbit coupling."], "caution": "Some of these results are doubtful; see the notes after them.", "structure": {"origin_choice": 2, "cell": {"a": 3.861, "c": 13.556}, "sites": [["Ca", "2c", 0.25, 0.25, 0.0981], ["Sb", "2c", 0.25, 0.25, 0.6381], ["S", "2c", 0.25, 0.25, 0.3815], ["S", "2c", 0.25, 0.25, 0.8147], ["F", "2a", 0.75, 0.25, 0]], "relaxed_in": "r²SCAN+rVV10", "starting_structure": "a calculated one, made by putting other elements into a structure from the Materials Project or the Crystallography Open Database and relaxing it with the learned potential PET-OMat"}, "values": {"formation_energy_with_its_atom_put_in_its_element_eV": 1.52, "the_same_with_no_atom_moved_eV": 1.61, "element_as": "orthorhombic S₈ (space group Fddd)", "change_of_net_moment_muB": 0.0}, "ground_state": {"method": "r²SCAN+rVV10", "program": "dft", "energy_above_hull_meV_per_atom": 4, "magnetic_order": "none"}, "notes_on_the_results": {"notes": ["Another defect let the crystal relax to a form that is 11 meV per atom lower, so the crystal is unstable at 0 K, and these numbers are for the undistorted form.", "Of the sites that DFT relaxed, the cheapest is S1.", "Relaxing moves the nearest atoms: 4 Sb by 0.09 Å inwards.", "The crystal's gap in r²SCAN+rVV10 is 0.09 eV, and the vacancy leaves no level deep in it, and no free electrons or holes. Its filled levels lie in the valence band or near it, so any electrons that it frees lie that low, which doesn't rule out a deep donor.", "A learned potential (PET-OMat) gave DFT its first guesses. It finds the crystal itself ready to distort, which may be its own error, so it didn't look for other minima, and one may be lower. Also relaxed: S2, 0.82 eV higher (its largest move is Sb's 0.54 Å).", "The remaining notes are on the crystal's structure and ground state.", "In r²SCAN+rVV10, a gap as narrow as this crystal's is often half the real one, or less."]}, "run_times": {"this_property": ["The learned potential PET-OMat, relaxations of a supercell with a vacancy (79 atoms, 2 defect positions): 1.7 min on 16 vCPUs (AMD EPYC).", "r²SCAN+rVV10 relaxation in a fixed cell, 4 runs (8 k-points): from 28 s (79 atoms, 4 steps) to 41 s (79 atoms, 7 steps) on 16 vCPUs (AMD EPYC), summing to 2.3 min.", "r²SCAN+rVV10 single point, 9 runs (79 atoms): from 20 s to 54 s (both of those: 8 k-points, spin-polarised) on 16 vCPUs (AMD EPYC), summing to 5.5 min.", "r²SCAN+rVV10 single point (10 atoms, 288 k-points): 13 s on 4 vCPUs (AMD EPYC).", "Together these used 2.6 vCPU-hours.", "Its runs, timed or not, include those on the perfect crystal, but not any shared ones behind its element's energy."]}}